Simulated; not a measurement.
{"material": "amorphous Hf₀.₇Si₀.₃O₂ on monolayer MoTe₂", "family": "amorphous insulators on monolayer channels", "design": {"channel": "MoTe2", "host": "Hf", "guest": "Si", "share": 0.3, "nitrogen": 0}, "what": "one cell of amorphous Hf₀.₇Si₀.₃O₂", "formula": "Hf24O68Si10", "method": "Quenched from the melt with the learned potential PET-MAD, which also gave the vibrations, and relaxed with its cell in r²SCAN (our DFT code). The gap with vibrations is from one snapshot, so its difference from the gap at rest is noisy. A gap is at Γ. It passes over one filled level for every 20 anions, and up to as many empty ones that are spread over fewer than ten atoms. The optical permittivity is from r²SCAN in VASP.", "check_against_measurements": {"summary": "This method failed its check, against 20 barriers for holes by photoemission on MoS₂ and WS₂ of one or more layers. A change of insulator was 1.31 eV off (root mean square), where 0.5 was allowed and predicting no change gives 1.28. The values were 1.0 eV off, and the worst, one each of TiO₂ and ZnO, 2.5 eV. Three changes of channel on silica were 0.95 eV off, against 0.57. Six conduction edges by internal photoemission were from 0.4 eV too low to 1.4 eV too high. These figures are from before hydrogen was tethered to the anions in the melt. The channel's gap, which the barrier for electrons subtracts, is unchecked, as are the density, the permittivity and the bonds.", "properties": {}}, "caveats": ["By our own rule, a cell is partly crystallised if its cations' strongest Bragg peak is over half a perfect crystal's. Glassy ones have 0.15 to 0.4 of it, and some lie between.", "The hybrid's gaps of these glasses can miss those of real films by about 2 eV either way. Silica's is 9.9 eV against a measured 8.9 (Afanas'ev and Stesmans, 2000)."], "quench_ps": 13.8, "partly_crystallised": false, "density_g_cm3": 6.567, "optical_permittivity_zz": 3.287, "gap_ev": {"r2scan": 4.978, "hse06": 6.066, "dielectric_dependent_pbe0": 7.304, "dielectric_dependent_pbe0_with_vibrations": 6.899}, "cations": {"Hf": {"anions_around": 6.083, "median_bond_angstrom": 2.089}, "Si": {"anions_around": 4.0, "median_bond_angstrom": 1.633}}, "largest_force_left_ev_angstrom": 0.036, "structure_from_learned_potential": {"lattice_angstrom": [[11.284, 0.0, 0.0], [0.0, 11.284, 0.0], [0.0, 0.0, 11.284]], "sites_fractional": [["O", 0.2673, 0.703, 0.9001], ["O", 0.9058, 0.1788, 0.8479], ["O", 0.6865, 0.1507, 0.0351], ["O", 0.709, 0.602, 0.6937], ["Si", 0.6555, 0.0326, 0.955], ["O", 0.3164, 0.032, 0.7086], ["O", 0.7265, 0.6805, 0.1835], ["O", 0.5715, 0.0979, 0.858], ["O", 0.8713, 0.5067, 0.8371], ["Si", 0.8635, 0.8736, 0.9081], ["Hf", 0.659, 0.4971, 0.8361], ["Hf", 0.2486, 0.1235, 0.0742], ["O", 0.32, 0.3156, 0.6449], ["O", 0.5044, 0.5784, 0.837], ["Hf", 0.886, 0.6369, 0.705], ["O", 0.9159, 0.9578, 0.3059], ["O", 0.1436, 0.9446, 0.3426], ["Hf", 0.379, 0.3698, 0.1805], ["Si", 0.0142, 0.0904, 0.8834], ["O", 0.9716, 0.9638, 0.9356], ["O", 0.7894, 0.3629, 0.2032], ["O", 0.8777, 0.6707, 0.5284], ["O", 0.3533, 0.5517, 0.1731], ["O", 0.4612, 0.7294, 0.0507], ["Hf", 0.1925, 0.1735, 0.6713], ["O", 0.8342, 0.8048, 0.0281], ["Hf", 0.0209, 0.5391, 0.4903], ["Hf", 0.0362, 0.0682, 0.4474], ["O", 0.2419, 0.7436, 0.2478], ["O", 0.7125, 0.0829, 0.2765], ["O", 0.9168, 0.449, 0.6055], ["O", 0.5902, 0.9573, 0.0594], ["O", 0.2598, 0.7822, 0.6873], ["O", 0.4245, 0.9039, 0.8643], ["Si", 0.1846, 0.8087, 0.3644], ["Hf", 0.6653, 0.5107, 0.5431], ["O", 0.4732, 0.1194, 0.368], ["Hf", 0.6483, 0.2493, 0.5701], ["Hf", 0.4901, 0.0042, 0.7153], ["Si", 0.8005, 0.4202, 0.334], ["Si", 0.3622, 0.341, 0.7813], ["O", 0.355, 0.3633, 0.3489], ["Hf", 0.4224, 0.8936, 0.0489], ["O", 0.7947, 0.1724, 0.6147], ["O", 0.4591, 0.4217, 0.0203], ["Si", 0.7868, 0.6723, 0.0574], ["Hf", 0.6396, 0.7015, 0.3326], ["Hf", 0.9028, 0.8245, 0.4291], ["Hf", 0.2155, 0.615, 0.7543], ["O", 0.2904, 0.4562, 0.8406], ["O", 0.7148, 0.5388, 0.3653], ["O", 0.9714, 0.372, 0.0018], ["O", 0.2879, 0.2351, 0.8487], ["O", 0.7023, 0.6174, 0.9582], ["O", 0.0963, 0.1656, 0.9785], ["O", 0.0633, 0.6218, 0.6684], ["O", 0.2157, 0.107, 0.5], ["O", 0.2426, 0.3142, 0.0782], ["O", 0.533, 0.2745, 0.1723], ["O", 0.6984, 0.357, 0.953], ["O", 0.8927, 0.7832, 0.8015], ["O", 0.0863, 0.3044, 0.7626], ["Hf", 0.3414, 0.442, 0.5013], ["Hf", 0.1462, 0.346, 0.923], ["O", 0.3451, 0.5776, 0.636], ["Si", 0.856, 0.0844, 0.2669], ["O", 0.7484, 0.9569, 0.8792], ["O", 0.5262, 0.406, 0.5411], ["O", 0.093, 0.5264, 0.9072], ["O", 0.53, 0.1317, 0.6094], ["O", 0.0732, 0.7273, 0.4106], ["O", 0.7066, 0.3743, 0.6873], ["O", 0.2407, 0.1361, 0.2442], ["O", 0.7373, 0.3445, 0.4408], ["O", 0.9238, 0.1708, 0.3617], ["O", 0.0286, 0.185, 0.5898], ["O", 0.5002, 0.8594, 0.6215], ["O", 0.304, 0.8436, 0.4458], ["O", 0.9338, 0.4661, 0.3564], ["O", 0.3392, 0.6062, 0.4094], ["Hf", 0.4009, 0.7332, 0.5564], ["Hf", 0.5423, 0.2649, 0.9744], ["O", 0.1657, 0.4497, 0.5034], ["O", 0.4231, 0.1338, 0.0449], ["O", 0.4091, 0.9665, 0.2136], ["O", 0.4759, 0.7311, 0.2808], ["Hf", 0.3199, 0.0367, 0.3655], ["O", 0.5011, 0.335, 0.8088], ["Hf", 0.9081, 0.2832, 0.6854], ["Hf", 0.2533, 0.9023, 0.8212], ["Si", 0.355, 0.6561, 0.2739], ["Hf", 0.5502, 0.0991, 0.2136], ["O", 0.1132, 0.0448, 0.7843], ["O", 0.2484, 0.9539, 0.003], ["O", 0.9629, 0.94, 0.539], ["O", 0.731, 0.8265, 0.402], ["Hf", 0.4003, 0.5917, 0.9707], ["O", 0.895, 0.1322, 0.1363], ["O", 0.9097, 0.5917, 0.0575], ["Si", 0.9572, 0.5096, 0.9526], ["Hf", 0.8278, 0.2738, 0.0601], ["O", 0.5597, 0.6494, 0.4988]]}, "structure_after_r2scan": {"lattice_angstrom": [[11.394, 0.291, 0.138], [0.291, 11.163, -0.147], [0.138, -0.147, 11.248]], "sites_fractional": [["O", 0.2702, 0.702, 0.9022], ["O", 0.9059, 0.1886, 0.869], ["O", 0.6886, 0.1469, 0.0224], ["O", 0.7157, 0.6117, 0.6974], ["Si", 0.6568, 0.0263, 0.9475], ["O", 0.3191, 0.0403, 0.7012], ["O", 0.729, 0.6999, 0.1962], ["O", 0.5684, 0.0878, 0.8531], ["O", 0.8773, 0.5057, 0.8424], ["Si", 0.8759, 0.8751, 0.9133], ["Hf", 0.6754, 0.515, 0.8474], ["Hf", 0.249, 0.1221, 0.0881], ["O", 0.3178, 0.3128, 0.6401], ["O", 0.5112, 0.5711, 0.8471], ["Hf", 0.8924, 0.6358, 0.7027], ["O", 0.8985, 0.9285, 0.28], ["O", 0.1298, 0.9443, 0.3386], ["Hf", 0.3842, 0.359, 0.1751], ["Si", 0.018, 0.0953, 0.8916], ["O", 0.9812, 0.9645, 0.9333], ["O", 0.7938, 0.3576, 0.2062], ["O", 0.8882, 0.6763, 0.5307], ["O", 0.3656, 0.5463, 0.175], ["O", 0.4581, 0.723, 0.056], ["Hf", 0.1873, 0.1825, 0.6684], ["O", 0.8399, 0.8217, 0.0391], ["Hf", 0.0263, 0.5365, 0.4848], ["Hf", 0.0313, 0.0792, 0.4503], ["O", 0.2445, 0.7403, 0.245], ["O", 0.7065, 0.072, 0.2622], ["O", 0.9184, 0.4563, 0.607], ["O", 0.583, 0.9577, 0.0498], ["O", 0.2508, 0.783, 0.6867], ["O", 0.426, 0.8984, 0.8487], ["Si", 0.1761, 0.8071, 0.3599], ["Hf", 0.6654, 0.5109, 0.5514], ["O", 0.4621, 0.1001, 0.358], ["Hf", 0.6561, 0.2496, 0.583], ["Hf", 0.491, 0.0029, 0.7026], ["Si", 0.8059, 0.4127, 0.3391], ["Si", 0.3606, 0.3335, 0.7769], ["O", 0.3694, 0.3562, 0.3463], ["Hf", 0.4214, 0.8872, 0.0303], ["O", 0.8027, 0.1778, 0.636], ["O", 0.4501, 0.411, 0.0115], ["Si", 0.7902, 0.6919, 0.0683], ["Hf", 0.639, 0.7052, 0.3472], ["Hf", 0.8972, 0.8279, 0.425], ["Hf", 0.2145, 0.6149, 0.7576], ["O", 0.2925, 0.4555, 0.8394], ["O", 0.7216, 0.5393, 0.3735], ["O", 0.9711, 0.3759, 0.0102], ["O", 0.2824, 0.2343, 0.8435], ["O", 0.7079, 0.6424, 0.9663], ["O", 0.101, 0.1653, 0.9855], ["O", 0.0694, 0.6126, 0.6665], ["O", 0.2109, 0.1049, 0.5003], ["O", 0.2352, 0.3164, 0.0865], ["O", 0.5472, 0.2761, 0.1764], ["O", 0.6969, 0.3633, 0.9544], ["O", 0.9118, 0.7738, 0.8139], ["O", 0.0788, 0.3096, 0.7711], ["Hf", 0.3481, 0.4371, 0.4994], ["Hf", 0.1488, 0.3466, 0.9318], ["O", 0.3442, 0.5755, 0.6368], ["Si", 0.8494, 0.0639, 0.2519], ["O", 0.758, 0.9518, 0.8731], ["O", 0.5319, 0.4027, 0.5504], ["O", 0.0934, 0.5292, 0.9168], ["O", 0.5502, 0.1204, 0.5976], ["O", 0.0712, 0.7235, 0.4047], ["O", 0.7123, 0.3845, 0.6983], ["O", 0.2162, 0.1417, 0.2572], ["O", 0.7437, 0.3417, 0.4499], ["O", 0.9105, 0.1501, 0.3509], ["O", 0.0252, 0.2032, 0.5874], ["O", 0.4882, 0.8588, 0.6045], ["O", 0.2892, 0.8433, 0.4439], ["O", 0.9384, 0.4521, 0.361], ["O", 0.3417, 0.6033, 0.409], ["Hf", 0.3885, 0.7314, 0.5529], ["Hf", 0.5486, 0.264, 0.9615], ["O", 0.1733, 0.4448, 0.4952], ["O", 0.4185, 0.1638, 0.0558], ["O", 0.3782, 0.9797, 0.1839], ["O", 0.4756, 0.7338, 0.2907], ["Hf", 0.308, 0.0309, 0.359], ["O", 0.4979, 0.3112, 0.7952], ["Hf", 0.9054, 0.2998, 0.6994], ["Hf", 0.2535, 0.9156, 0.8104], ["Si", 0.3613, 0.6553, 0.2748], ["Hf", 0.5468, 0.0997, 0.2051], ["O", 0.111, 0.0544, 0.78], ["O", 0.2515, 0.9613, 0.989], ["O", 0.9542, 0.951, 0.5288], ["O", 0.7244, 0.8266, 0.4251], ["Hf", 0.3948, 0.5868, 0.9743], ["O", 0.89, 0.1204, 0.1257], ["O", 0.9089, 0.6016, 0.0655], ["Si", 0.9583, 0.5131, 0.9607], ["Hf", 0.8296, 0.2686, 0.0531], ["O", 0.5542, 0.6448, 0.5052]]}, "run_times": ["r²SCAN and HSE06 on the channel in our DFT code, 2 runs (3 to 12 atoms): 17 to 235 s each on 16 vCPUs (AMD EPYC, Intel Xeon).", "melt, quench and vibrations of the glass with PET-MAD, 6 runs (102 atoms): 1,969 to 2,621 s each on 4 vCPUs (AMD EPYC).", "r²SCAN relaxation of the glass in our DFT code, 6 runs (102 atoms): 174 to 953 s each on 16 vCPUs (AMD EPYC, Intel Xeon).", "levels of the glass in our DFT code, once with HSE06 and twice with dielectric-dependent PBE0, 6 runs (102 atoms): 341 to 704 s each on 16 vCPUs (AMD EPYC, Intel Xeon).", "melt and quench of the film with PET-MAD, 16 runs (153 atoms): 991 to 2,753 s each on 4 vCPUs (AMD EPYC, Intel Xeon).", "relaxation of the sheet on the film with PET-MAD and D3, 16 runs (189 atoms): 344 to 737 s each on 4 vCPUs (AMD EPYC, Intel Xeon).", "r²SCAN+rVV10 relaxation of the stack in our DFT code, 16 runs (189 atoms): 135 to 258 s each on 16 vCPUs (AMD EPYC, Intel Xeon)."]}